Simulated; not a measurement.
{"formula": "Sr2BiAlO6", "space_group": "Fm-3m", "property": "electric field gradients and quadrupole couplings", "method": {"name": "r²SCAN", "program": "dft", "known_error": "In our tests on 74 crystals, 83 quadrupole couplings of various elements lay typically 10% from the measured ones, and within 25% four times in five, though small ones can be far off."}, "notes": ["The gradients are for atoms at rest. Vzz is the tensor's principal value of largest size. A coupling is the size of eQVzz/h, for the isotope's tabulated quadrupole moment Q (Stone, IAEA, INDC(NDS)-0833, 2021).", "Spin–orbit coupling is left out, which can move the gradients at and beside Bi. In our tests it moved some heavy elements' by next to nothing, and Bi's in Bi₂Se₃ by over half."], "values": {"sites": {"Sr": {"Vzz_1e21_V_per_m2": 0.0}, "Bi": {"Vzz_1e21_V_per_m2": 0.0}, "Al": {"Vzz_1e21_V_per_m2": 0.0}, "O": {"Vzz_1e21_V_per_m2": 10.1, "asymmetry": 0.0, "Vzz_axis": "along ⟨100⟩ (along its bonds to Al and Bi)", "isotope": "17O", "quadrupole_coupling_size_MHz": 6.28, "highest_NQR_line_MHz": 1.88}}}, "structure": {"cell": {"a": 7.944}, "sites": [["Sr", "8c", 0.25, 0.25, 0.25], ["Bi", "4a", 0, 0, 0], ["Al", "4b", 0.5, 0.5, 0.5], ["O", "24e", 0.26, 0, 0]], "relaxed_in": "r²SCAN", "starting_structure": "a calculated one from the Materials Project"}, "ground_state": {"method": "r²SCAN", "program": "dft", "energy_above_hull_meV_per_atom": 36, "magnetic_order": "none"}, "notes_on_the_results": {"notes": ["Among the atoms of O, Vzz lies along 3 different directions.", "By Löwdin's projections, O's p orbital along the axis of Vzz holds 1.52 electrons, and the two across it 1.78 each on average. These counts move charge from anions to cations, so they compare only between sites with like neighbours, and to about 0.03 electron. In our tests such counts followed large changes of a gradient, but not always those of about 10%.", "The remaining notes are on the crystal's structure and ground state.", "At its size, the gap in r²SCAN is typically 20 to 40% too narrow, by our tests, and can be under half the real one."]}, "run_times": {"this_property": ["r²SCAN single point with electric field gradients (10 atoms, 7×7×7 k-mesh): 8 s on 4 vCPUs (Intel Xeon).", "r²SCAN single point (10 atoms, 7×7×7 k-mesh): 9 s on 4 vCPUs (Intel Xeon).", "Together these used 68 vCPU-seconds."]}}